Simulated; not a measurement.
{"formula": "PrZn5", "space_group": "P6/mmm", "property": "plasma frequency and Fermi velocity", "method": {"name": "r²SCAN", "program": "Our DFT code and BoltzTraP2 26.3.1", "known_error": "In our tests on 28 metals, its plasma frequencies missed the measured ones by 13% in the median and were mostly too high, most of all in the magnets Fe and FeSn, at 1.7 and 2.6 times the measured."}, "notes": ["BoltzTraP2 interpolated the bands from 171 irreducible k-points. The sums over the Fermi surface are at 300 K, without spin–orbit coupling. The plasma frequency is Drude's, unscreened. All electrons are taken to have one mean free path λ, which isn't calculated. Correlations that make electrons heavier are left out.", "The remaining notes are on the crystal's structure and ground state.", "Pr is calculated as trivalent, with its 4f electrons held in the core, so their moment and levels are left out. Its PAW file is pslibrary's, regenerated with an added f projector that was set by agreement with VASP."], "caution": "The crystal's structure or ground state is in some doubt; see the notes after the results.", "values": {"plasma_frequency_eV": 4.29, "rms_fermi_velocity_1e5_m_per_s": 6.05, "resistivity_times_mean_free_path_1e-16_ohm_m2": 17.4, "lowest_plasma_frequency_eV": 3.99, "highest_plasma_frequency_eV": 4.83, "resistivity_times_mean_free_path_along_best_axis_1e-16_ohm_m2": 14.5, "resistivity_times_mean_free_path_along_worst_axis_1e-16_ohm_m2": 19.2}, "structure": {"cell": {"a": 5.378, "c": 4.175}, "sites": [["Pr", "1a", 0, 0, 0], ["Zn", "2c", "1/3", "2/3", 0], ["Zn", "3g", 0.5, 0, 0.5]], "relaxed_in": "r²SCAN", "starting_structure": "a calculated one from the Materials Project"}, "ground_state": {"method": "r²SCAN", "program": "our DFT code", "energy_above_hull_meV_per_atom": 0, "magnetic_order_without_4f_moments": "none"}, "notes_on_the_results": {"notes": ["The plasma frequency is 3.99 eV in the ab plane and 4.83 along c, with a root mean square of 4.29. On their own k-mesh, these sums have 0.34 states per eV and atom at the Fermi level.", "The resistivity times λ is 19.2 × 10⁻¹⁶ Ω m² in the ab plane and 14.5 along c, with a harmonic mean of 17.4.", "The remaining notes are on the crystal's structure and ground state.", "Learned potentials relaxed some other structures of this formula and put them higher, and DFT didn't calculate them, so one may still be lower."]}, "run_times": {"this_property": ["Our DFT code, r²SCAN single point with band energies, 3 runs (6 atoms, 640 k-points): from 12 s (bands at 72 k-points) to 19 s (bands at 320 k-points) on 4 vCPUs (AMD EPYC), summing to 45 s.", "BoltzTraP2, band interpolation and Boltzmann transport, 2 runs (6 atoms, 5 bands): 11 s (72 irreducible k-points) and 11 s (171 irreducible k-points) on 4 vCPUs (AMD EPYC).", "Together these used 4.5 vCPU-minutes."]}}